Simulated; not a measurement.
{"formula": "BaLa2ZnO5", "space_group": "I4/mcm", "property": "the electronic and static permittivities, Born charges and optical vibrations at Γ", "method": {"name": "the dielectric response, starting from the crystal as relaxed in r²SCAN", "program": "our DFT code", "run_in": "r²SCAN", "as_run": ["Our DFT code calculated the response to a field and the vibrations at Γ by perturbation theory in r²SCAN, for the relaxed crystal. The k-mesh may be coarse for the vibrations. It wasn't refined further, since a small error in their forces would change the static permittivity by under 4%."], "by_quantity": ["birefringence: r²SCAN, of the electrons alone, at long wavelengths; in size", "refractive index: r²SCAN, of the electrons alone, at long wavelengths"], "in_general": "Perturbation theory gives the electronic permittivity and, except in most magnets, the Born charges. Where it can't take the ground state's functional, another stands in. Harmonic vibrations give the ions' part. Against measurements, r²SCAN's electronic permittivity was typically 5% off (HSE06's 2%), at worst 31% high or 66% low, and the top frequency 3%. Across 120 crystals, r²SCAN's static permittivity was typically 4% off below 20, and 21% above. Our DFT code gives the electrons' response and force constants. A repeat uses VASP. Our own scripts take slopes where runs give only forces or Berry phases, impose symmetry and sum rules, find the modes, and apply Gonze and Lee's formulas."}, "notes": ["Our DFT code calculated the response to a field and the vibrations at Γ by perturbation theory in r²SCAN, for the relaxed crystal. The k-mesh may be coarse for the vibrations. It wasn't refined further, since a small error in their forces would change the static permittivity by under 4%."], "structure": {"cell": {"a": 6.905, "c": 11.588}, "sites": [["Ba", "4a", 0, 0, 0.25], ["La", "8h", 0.1747, 0.6747, 0], ["Zn", "4b", 0, 0.5, 0.25], ["O", "4c", 0, 0, 0], ["O", "16l", 0.1452, 0.6452, 0.3661]], "relaxed_in": "r²SCAN", "starting_structure": "a measured one from the Crystallography Open Database"}, "values": {"electronic_permittivity": 4.45, "static_permittivity": 31.0, "refractive_index": 2.11, "birefringence": 0.029, "lowest_optical_vibration_at_Γ_in_cm⁻¹": 66, "highest_vibration_at_Γ_without_the_longitudinal_shift_in_cm⁻¹": 622, "highest_vibration_at_Γ_with_the_longitudinal_shift_in_cm⁻¹": 626}, "notes_on_the_results": {"notes": ["Electronic permittivity ε∞, with the ions held: 4.49 in the plane of a and b and 4.37 along c, with a mean of 4.45. Well below the gap and above the vibrations, the mean gives a refractive index of 2.110, and the birefringence is 0.029, with the lower index for a field along c.", "Born charges in e, as means over directions: Ba +2.69 (principal values +2.52, +2.52 and +3.03), La +4.13 (principal values +3.61, +4.18 and +4.59), Zn +2.00 (principal values +1.71, +1.71 and +2.58), O1 −2.73 (principal values −3.09, −3.09 and −1.99), O2 −2.56 (principal values −3.17, −2.27 and −2.23).", "Static permittivity, with the ions free and the cell held: 34.0 in the plane of a and b and 25.0 along c, with a mean of 31.0. Of the 26.6 that the ions add to the mean, 8.75 comes from the vibration at 133 cm⁻¹ (kinetic energy 46% La, 30% Zn and 23% O), 6.06 from that at 164 cm⁻¹ (50% O and 49% La) and 3.41 from that at 206 cm⁻¹ (50% O and 40% Zn). The lowest vibration that adds 0.1 or more is at 93 cm⁻¹ (70% Ba and 27% La), and adds 0.60. The polar vibrations' mean frequency, weighted by what each adds and taken over inverse squares, is 147 cm⁻¹.", "Optical vibrations at Γ, without the longitudinal shift, run from 66 to 622 cm⁻¹, and number 51. The lowest one's kinetic energy is 73% Ba and 26% La, and the highest one's 100% O. With the field that a long polar wave brings, the highest frequency in any direction is 626 cm⁻¹, and that vibration's kinetic energy is 87% O."]}, "run_times": {"this_calculation": ["Our DFT code, r²SCAN DFPT Γ-point phonons, permittivity and Born charges with their ground state (18 atoms, 32 k-points, further k-points of its own for the field's response): 23 s on 16 vCPUs (AMD EPYC)."]}}